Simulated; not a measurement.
{"formula": "Ta4MoRh", "space_group": "P4/mmm", "property": "plasma frequency and Fermi velocity", "method": {"name": "r²SCAN", "program": "The DFT code and BoltzTraP2 26.3.1", "known_error": "In our tests on 28 metals, its plasma frequencies missed the measured ones by 13% in the median and were mostly too high, most of all in the magnets Fe and FeSn, at 1.7 and 2.6 times the measured."}, "notes": ["BoltzTraP2 interpolated the bands from 198 irreducible k-points. The sums over the Fermi surface are at 300 K, without spin–orbit coupling. The plasma frequency is Drude's, unscreened. All electrons are taken to have one mean free path λ, which isn't calculated. Correlations that make electrons heavier are left out."], "structure": {"cell": {"a": 3.219, "c": 9.746}, "sites": [["Ta", "2g", 0, 0, 0.3387], ["Ta", "2h", 0.5, 0.5, 0.1628], ["Mo", "1a", 0, 0, 0], ["Rh", "1d", 0.5, 0.5, 0.5]], "relaxed_in": "r²SCAN", "starting_structure": "a calculated one from the Alexandria database"}, "values": {"plasma_frequency_eV": 5.03, "rms_fermi_velocity_1e5_m_per_s": 5.39, "resistivity_times_mean_free_path_1e-16_ohm_m2": 12.2, "lowest_plasma_frequency_eV": 3.79, "highest_plasma_frequency_eV": 5.55, "resistivity_times_mean_free_path_along_best_axis_1e-16_ohm_m2": 9.94, "resistivity_times_mean_free_path_along_worst_axis_1e-16_ohm_m2": 22.2}, "ground_state": {"method": "r²SCAN", "program": "dft", "energy_above_hull_meV_per_atom": 47, "magnetic_order": "none"}, "notes_on_the_results": {"notes": ["The plasma frequency is 5.55 eV in the ab plane and 3.79 along c, with a root mean square of 5.03. On their own k-mesh, these sums have 0.56 states per eV and atom at the Fermi level.", "The resistivity times λ is 9.94 × 10⁻¹⁶ Ω m² in the ab plane and 22.2 along c, with a harmonic mean of 12.2."]}, "run_times": {"this_property": ["r²SCAN single point with band energies, 3 runs (6 atoms, 432 k-points): from 14 s (bands at 84 k-points) to 27 s (bands at 320 k-points) on 4 vCPUs (AMD EPYC), summing to 59 s.", "BoltzTraP2, band interpolation and Boltzmann transport, 2 runs (6 atoms): 8 s (7 bands, 84 irreducible k-points) and 9 s (8 bands, 198 irreducible k-points) on 4 vCPUs (Intel Xeon).", "Together these used 5.1 vCPU-minutes."]}}